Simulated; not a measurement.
{"formula": "Mg2HgCdSe4", "space_group": "I-42m", "property": "point defect", "of": {"defect": "In on Cd's site"}, "method": {"name": "HSE06 supercell at one k-point, with the atoms held where r²SCAN+rVV10 left them after a search in PBEsol, and corrected for its size", "program": "VASP 6.6.1, with our DFT code for the band gap and the permittivities, and pydefect 0.10.1 for the correction"}, "notes": ["Charges from +1 to −1 were calculated, in a supercell of 48 atoms whose images lie 11.3 Å apart. There, at one mean-value k-point, away from Γ, VASP relaxed eleven defect structures with PBEsol, and then, with r²SCAN+rVV10, the best at each charge that the defect held. A relaxation stops, often at its first step in the second functional, once it is predicted to gain under 4 meV more in the first or 8 meV in the second, and that gain is counted. One that runs out of steps may have up to 50 meV left. The size correction (after Kumagai and Oba) uses a static permittivity of 9.5 to 10.3 by axis.", "Only the nearest neighbours are listed, so longer bonds may be left out.", "A shallow level's depth isn't the hybrid's own, since the model takes its mass and permittivity from the study in r²SCAN.", "The remaining notes are on the crystal's structure and ground state.", "The gap in r²SCAN+rVV10 is typically 20 to 30% too narrow, by our tests.", "With spin–orbit coupling a gap in r²SCAN+rVV10 is usually too narrow, so it needn't be nearer the real one than the gap without."], "structure": {"cell": {"a": 6.047, "c": 11.946}, "sites": [["Mg", "4d", 0, 0.5, 0.25], ["Hg", "2a", 0, 0, 0], ["Cd", "2b", 0, 0, 0.5], ["Se", "8i", 0.2481, 0.2481, 0.3686]], "relaxed_in": "r²SCAN+rVV10", "starting_structure": "a calculated one from the Alexandria database"}, "values": {"host_band_gap_eV": 1.98, "stable_charges": [1, 0], "transition_levels": [{"charges": "+1/0", "above_valence_band_eV": 1.96, "below_conduction_band_eV": 0.02, "kind": "shallow donor"}]}, "ground_state": {"method": "r²SCAN+rVV10", "program": "our DFT code", "energy_above_hull_meV_per_atom": 26, "magnetic_order": "none"}, "notes_on_the_results": {"notes": ["VASP then ran HSE06 on two of the defect's structures and on the perfect cell, with the atoms held. Those are the states that were stable in r²SCAN or might become so, and the hybrid hasn't tested any other charge. The valence-band top is the perfect cell's highest level, moved by r²SCAN's step from its k-point to the true top, and the gap of 2.0 eV is HSE06's by our DFT code. These values leave out spin–orbit coupling, which narrows the ground state's gap by 0.11 eV.", "As the Fermi level rises through the gap, the defect's charge goes from +1 to 0. (+1/0) is shallow: no deeper state of its electron was found, and a hydrogen-like model with a calculated band mass of 0.16 free-electron masses binds it by roughly 0.021 eV. No negative state was found to be stable in the gap.", "Counting from the valence-band top, the study from r²SCAN+rVV10's energies, in the same gap, has (+1/0) shallow, about 0.021 eV from the conduction-band bottom by a hydrogen-like model.", "At a charge of +1, it has 4 Se at 2.59 Å, where Cd had 4 Se at 2.64 Å.", "At a charge of −1 the extra electrons spread widely from each of the search's usual starting structures that settled in PBEsol, whose conduction band lies too low. So three distorted starting structures were relaxed again at a k-point where that band lies 0.63 eV higher. The lowest structure that kept those electrons localised was relaxed in r²SCAN+rVV10 at the usual k-point, and kept them there too."], "on_the_method": {"known_error": "Twenty donors' levels were 0.13 eV from measured ones on average, but the eight deeper than 0.1 eV were 0.3 off and the worst 1.2."}}, "run_times": {"this_property": ["Our DFT code, r²SCAN single point, 2 runs (8 atoms): 9 s (75 k-points) and 14 s (200 k-points) on 4 vCPUs (AMD EPYC).", "Our DFT code, r²SCAN single point with band energies, 2 runs (8 atoms, 75 k-points): 8 s (bands at 3 k-points) and 26 s (bands at 49 k-points) on 4 vCPUs (AMD EPYC).", "Our DFT code, HSE06 single point with band energies (8 atoms, 75 k-points, bands at 1 k-point): 48 s on 16 vCPUs (AMD EPYC).", "Our DFT code, r²SCAN single point with band energies (8 atoms, 5×5×5 k-mesh, bands at 4 k-points): 7 s on 4 vCPUs (Intel Xeon 6975P-C).", "Our DFT code, r²SCAN DFPT Γ-point phonons, permittivity and Born charges with their ground state (8 atoms, 75 k-points, 7×7×7 k-mesh for the density and further k-points of its own for the field's response): 2.9 min on 4 vCPUs (Intel Xeon Platinum 8488C).", "pydefect, finite-size charge corrections, 17 runs: 2 to 3 s each on 4 vCPUs (AMD EPYC), summing to 35 s.", "Its runs, timed or not, include those on the perfect crystal, and the semilocal search for the defect's structures."]}}